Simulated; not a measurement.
{"formula": "MgTi2MnRh2Al2", "space_group": "P-4m2", "property": "relaxed structure and formation energy", "method": {"name": "r²SCAN", "program": "dft", "known_error": "On magnetic metals in our tests, it missed measured formation enthalpies by 0.08 eV per atom and volumes by 2% on average. Its competing phases and elements may have used any of our builds. Put on one zero, their energies agreed within 0.13 meV per atom in nine of ten, but about one magnetic run in fifty ended in another state."}, "notes": ["A learned potential took the relaxation's first steps, and DFT finished it. No distortion of lower symmetry was looked for, except any that an order of spins or orbitals brings, so the crystal may be unstable against one.", "The hull is built from a list of measured and predicted phases of these elements, in the same method. Most of those were relaxed by a learned potential and then loosely by DFT, which in a few left the potential's cell as it was.", "In our tests the cohesive energies of 22 transition metals missed by 0.4 eV per atom on average, and a compound carries its elements' errors in proportion.", "The states at the Fermi level are averaged over about 0.1 eV.", "A label such as Rh1 counts that element's sites, in the structure's order.", "Our list of phases has no other structure of this formula, so none was compared.", "r²SCAN can give a metal moments that are too large, or that the real one lacks, and can choose the wrong order."], "values": {"formation_energy_eV_per_atom": -0.627, "energy_above_hull_meV_per_atom": 54, "cohesive_energy_eV_per_atom": 4.67, "band_gap_eV": 0.0, "states_at_fermi_level_per_eV_per_atom": 0.26, "unenhanced_sommerfeld_coefficient_mJ_per_K2_per_mol_of_atoms": 0.62, "density_g_per_cm3": 6.1, "volume_Å3_per_atom": 14.8, "magnetic_order": "antiferromagnetic", "kind_of_order_is_decided_in_this_method": true, "net_moment_μB_per_formula_unit": 0.0, "dimensions_of_bonding": 3, "is_polar": false, "nearest_neighbours_Å": {"Ti–Mn": 2.65, "Ti–Rh": 2.65, "Mn–Al": 2.66, "Rh–Al": 2.66, "Mg–Al": 2.7}, "neighbours": {"Mg": "4 Al at 2.70 Å, 4 Ti at 2.71 Å and 6 Rh (2 at 3.09 and 4 at 3.10 Å)", "Ti": "2 Mn at 2.65 Å, 4 Rh (2 at 2.65 and 2 at 2.71 Å), 2 Mg at 2.71 Å and 6 Al (1 at 3.00, 4 at 3.10 and 1 at 3.18 Å)", "Mn": "4 Ti at 2.65 Å, 4 Al at 2.66 Å and 6 Rh (2 at 3.09 and 4 at 3.10 Å)", "Rh1": "4 Al at 2.70 Å, 4 Ti at 2.71 Å, 2 Mn at 3.09 Å and 4 Mg at 3.10 Å", "Rh2": "4 Ti at 2.65 Å, 4 Al at 2.66 Å, 2 Mg at 3.09 Å and 4 Mn at 3.10 Å", "Al": "2 Mn at 2.66 Å, 4 Rh (2 at 2.66 and 2 at 2.70 Å), 2 Mg at 2.70 Å and 6 Ti (1 at 3.00, 4 at 3.10 and 1 at 3.18 Å)"}, "lowest_mixture_of_other_formulas": [{"formula": "Ti13Rh8Al9", "space_group": "R3m", "share_of_atoms": 0.31, "formation_energy_eV_per_atom": -0.801, "structure_is_by_analogy": true}, {"formula": "Mn2TiAl", "space_group": "Fm-3m", "share_of_atoms": 0.25, "formation_energy_eV_per_atom": -0.299, "structure_is_from": "the Materials Project"}, {"formula": "Rh2TiAl", "space_group": "I4/mmm", "share_of_atoms": 0.212, "formation_energy_eV_per_atom": -1.077, "structure_is_from": "OQMD"}, {"formula": "Mg44Rh7", "space_group": "F-43m", "share_of_atoms": 0.145, "formation_energy_eV_per_atom": -0.228, "structure_is_from": "the Materials Project"}, {"formula": "RhAl", "space_group": "Pm-3m", "share_of_atoms": 0.083, "formation_energy_eV_per_atom": -1.167, "structure_is_from": "the Materials Project"}], "energy_above_that_mixture_meV_per_atom": 54}, "structure": {"cell": {"a": 4.379, "c": 6.177}, "sites": [["Mg", "1a", 0, 0, 0], ["Ti", "2g", 0, 0.5, 0.258], ["Mn", "1c", 0.5, 0.5, 0.5], ["Rh", "1b", 0.5, 0.5, 0], ["Rh", "1d", 0, 0, 0.5], ["Al", "2g", 0, 0.5, 0.7435]], "relaxed_in": "r²SCAN", "before_relaxation": {"source": "a calculated one from the Open Quantum Materials Database", "space_group": "P-4m2", "cell": {"a": 4.288, "c": 6.285}, "sites": [["Mg", "1a", 0, 0, 0], ["Ti", "2g", 0, 0.5, 0.2729], ["Mn", "1c", 0.5, 0.5, 0.5], ["Rh", "1b", 0.5, 0.5, 0], ["Rh", "1d", 0, 0, 0.5], ["Al", "2g", 0, 0.5, 0.7364]]}}, "notes_on_the_results": {"notes": ["The formation energy is relative to hcp Mg, ω-Ti (lower in r²SCAN than its usual form), antiferromagnetic δ-Mn (lower in r²SCAN than its usual form), fcc Rh and fcc Al.", "It has no gap, as the valence and conduction bands overlap, by at least 0.37 eV."]}, "run_times": {"relaxation_and_ground_state": ["The learned potential PET-OMat, first guess at the structure, which DFT may not use (8 atoms): 11 s on 4 vCPUs (AMD EPYC).", "r²SCAN single point, 6 runs (spin-polarised): from 13 s (8 atoms, 72 k-points) to 54 s (8 atoms, 720 k-points) on 4 vCPUs (Intel Xeon), summing to 3.6 min.", "r²SCAN single point, 3 runs (16 atoms, spin-polarised): from 14 s (128 k-points, light settings) to 36 s (360 k-points) on 16 vCPUs (Intel Xeon), summing to 72 s.", "r²SCAN relaxation (8 atoms, 360 k-points, spin-polarised, 7 steps): 34 s on 16 vCPUs (Intel Xeon).", "r²SCAN single point with band energies, 4 runs (16 atoms, 360 k-points, spin-polarised): from 30 s (bands at 17 k-points) to 1.8 min (bands at 307 k-points) on 16 vCPUs (Intel Xeon), summing to 4.0 min.", "Together these used 1.8 vCPU-hours."]}}